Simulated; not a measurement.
{"formula": "TlMgMnTe3", "space_group": "P2_1/m", "property": "altermagnetism and spin splitting", "method": {"name": "r²SCAN+rVV10", "program": "dft", "known_error": "Its classing of a given order agreed with a second analysis for all 137 antiferromagnets in our tests, so it is as sure as the calculated order and structure."}, "notes": ["These values belong to the calculated collinear order, which may well not be the real one, and another order would have others.", "In the calculated order, spins are opposed in all of the Mn–Mn pairs at 3.70 Å and in none at 4.12 Å. The real crystal's pattern can be another.", "The values leave out spin–orbit coupling.", "The remaining notes are on the crystal's structure and ground state.", "The ground state's band edges weren't searched for again with spin–orbit coupling, so its gap with that may be too wide. The ground state's two gaps alone don't show whether spin–orbit coupling has inverted the bands.", "r²SCAN+rVV10 can choose the wrong magnetic order, or give one to a crystal that really has none."], "caution": "The crystal's structure or ground state is in some doubt; see the notes after the results.", "values": {"is_altermagnet": false, "largest_spin_moment_within_a_sphere_μB": 4.07}, "structure": {"cell": {"a": 7.777, "b": 4.125, "c": 12.054, "beta": 108.25}, "sites": [["Tl", "2e", 0.2042, 0.25, 0.1881], ["Mg", "2e", 0.3964, 0.25, 0.8795], ["Mn", "2e", 0.8352, 0.25, 0.3888], ["Te", "2e", 0.4117, 0.25, 0.6506], ["Te", "2e", 0.7617, 0.25, 0.0343], ["Te", "2e", 0.9452, 0.25, 0.6341]], "relaxed_in": "r²SCAN+rVV10", "starting_structure": "a calculated one from the Alexandria database"}, "ground_state": {"method": "r²SCAN+rVV10", "program": "dft", "energy_above_hull_meV_per_atom": 58, "magnetic_order": "antiferromagnetic"}, "notes_on_the_results": {"notes": ["It isn't an altermagnet, since a translation takes one spin's atoms to the other's, which makes the two spins' bands the same at every k-point. None of the orders that were searched is one.", "The remaining notes are on the crystal's structure and ground state.", "Against the structure on which the magnetic orders were first compared, the lowest one's relaxation strains the crystal by up to 2.5% and shifts atoms by up to 0.12 Å.", "Calculated moments can open a gap as narrow as this crystal's in one that is really a metal, as r²SCAN's do in TaSe₂, though a real gap may also be wider."]}}